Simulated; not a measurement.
{"series": "Si(CH3)3(OC(CH3)(CHC(CH3)(O)))* → Si(CH3)2(OC(CH3)(CHC(CH3)(O)))* + CH3*, on the clean faces of conductors", "what_changes": "the face", "about": "These values are gathered from the members' own records, and the series may have further members that aren't given here. A pair of members is compared in the methods that have both. The methods disagree on it if two put it in opposite orders, each by more than any stated margin, and it's otherwise too close to tell if one is within that margin. Signs are counted likewise. A percentage is null where the mean size is within the margin. Agreement between methods doesn't show that they're right.", "quantities": [{"quantity": "the reaction's energy, in eV", "methods_and_checks": ["Plane-wave PAW DFT. rev-vdW-DF2 made the structures and vibrations, from starts that learned potentials proposed, and r²SCAN+rVV10, optB88-vdW and RPBE are single points on those structures. optB88-vdW is close kin to rev-vdW-DF2, so their agreement shows little, and RPBE has no dispersion, so it binds large fragments too weakly. A star marks what is adsorbed. Each fragment is alone in its cell on a clean face, where a film that grows is crowded and rough. Energies are electronic, with no zero-point energy unless they say so. Against 9 binding energies of H, O and small molecules on Ru, Rh and Ir, derived from measurements, the mean absolute error was 0.33 eV (29% of the mean size) in rev-vdW-DF2, 0.49 (43%) in r²SCAN+rVV10, 0.33 (29%) in optB88-vdW and 0.29 (25%) in RPBE. In rev-vdW-DF2, all of them were too strong. RPBE's error is mostly that of NH₃ and two alkanes, which it binds too weakly or not at all. In rev-vdW-DF2, 7 differences between them of over 0.2 eV (0.61 on average) were 25% off, and 100% had the right sign. So rev-vdW-DF2 missed our pass mark (0.2 eV and 25%, with differences under 50% off and 85% right in sign). Trends between faces are barely tested. No measured case had a halogen, a precursor or a large ligand, or was on Mo or a compound."], "members": [{"member": "Co(0001)", "note": "Si(CH3)3(OC(CH3)(CHC(CH3)(O)))* is taken as it lands from the gas, with no full bond from its Si to the slab. A form with one may be much lower, and may be the one in which it lands on another face. Si(CH3)2(OC(CH3)(CHC(CH3)(O)))* changes the cell's moment by -1.7 μB in rev-vdW-DF2, but by +0.3 in r²SCAN+rVV10, so their magnetic states may differ.", "rev-vdW-DF2": -0.2, "r²SCAN+rVV10": -0.25, "optB88-vdW": -0.04, "RPBE": 0.16}, {"member": "Cu(111)", "note": "Si(CH3)3(OC(CH3)(CHC(CH3)(O)))* is taken as it lands from the gas, with no full bond from its Si to the slab. A form with one may be much lower, and may be the one in which it lands on another face.", "rev-vdW-DF2": 0.6, "r²SCAN+rVV10": 0.3, "optB88-vdW": 0.75, "RPBE": 1.2}, {"member": "Ir(111)", "note": "Si(CH3)3(OC(CH3)(CHC(CH3)(O)))* is taken as it lands from the gas, with no full bond from its Si to the slab. A form with one may be much lower, and may be the one in which it lands on another face.", "rev-vdW-DF2": -0.77, "r²SCAN+rVV10": -0.83, "optB88-vdW": -0.72, "RPBE": -0.55}, {"member": "Mo(110)", "note": "Si(CH3)3(OC(CH3)(CHC(CH3)(O)))* is taken as it lands from the gas, with no full bond from its Si to the slab. A form with one may be much lower, and may be the one in which it lands on another face.", "rev-vdW-DF2": -0.76, "r²SCAN+rVV10": -0.82, "optB88-vdW": -0.54, "RPBE": -0.48}, {"member": "Ni(111)", "note": "Si(CH3)3(OC(CH3)(CHC(CH3)(O)))* is taken as it lands from the gas, with no full bond from its Si to the slab. A form with one may be much lower, and may be the one in which it lands on another face.", "rev-vdW-DF2": -0.33, "r²SCAN+rVV10": -0.28, "optB88-vdW": -0.14, "RPBE": 0.1}, {"member": "Pt(111)", "note": "Si(CH3)3(OC(CH3)(CHC(CH3)(O)))* is taken as it lands from the gas, with no full bond from its Si to the slab. A form with one may be much lower, and may be the one in which it lands on another face.", "rev-vdW-DF2": -1.11, "r²SCAN+rVV10": -1.31, "optB88-vdW": -1.05, "RPBE": -0.7}, {"member": "Ru(0001)", "note": "Si(CH3)3(OC(CH3)(CHC(CH3)(O)))* is taken as it lands from the gas, with no full bond from its Si to the slab. A form with one may be much lower, and may be the one in which it lands on another face.", "rev-vdW-DF2": -0.72, "r²SCAN+rVV10": -0.86, "optB88-vdW": -0.44, "RPBE": -0.26}], "agreement": {"margin": 0.05, "all methods but RPBE": {"on_each_member's_sign": {"agree": 6, "disagree": 0, "too_close_to_tell": 1}, "on_each_pair's_order": {"agree": 17, "disagree": 0, "too_close_to_tell": 4}}, "all methods": {"on_each_member's_sign": {"agree": 5, "disagree": 2}, "on_each_pair's_order": {"agree": 17, "disagree": 0, "too_close_to_tell": 4}}, "r²SCAN+rVV10 against rev-vdW-DF2": {"on_each_member's_sign": {"agree": 7, "disagree": 0}, "on_each_pair's_order": {"agree": 17, "disagree": 0, "too_close_to_tell": 4}, "mean_difference": -0.109, "mean_absolute_difference_as_percent_of_the_mean_size": 19.2, "mean_absolute_difference_in_changes_between_members_as_percent_of_their_mean_size": 21.3}, "optB88-vdW against rev-vdW-DF2": {"on_each_member's_sign": {"agree": 6, "disagree": 0, "too_close_to_tell": 1}, "on_each_pair's_order": {"agree": 18, "disagree": 0, "too_close_to_tell": 3}, "mean_difference": 0.159, "mean_absolute_difference_as_percent_of_the_mean_size": 24.7, "mean_absolute_difference_in_changes_between_members_as_percent_of_their_mean_size": 15.7}, "RPBE against rev-vdW-DF2": {"on_each_member's_sign": {"agree": 5, "disagree": 2}, "on_each_pair's_order": {"agree": 18, "disagree": 0, "too_close_to_tell": 3}, "mean_difference": 0.394, "mean_absolute_difference_as_percent_of_the_mean_size": 61.5, "mean_absolute_difference_in_changes_between_members_as_percent_of_their_mean_size": 23.4}}}, {"quantity": "the barrier, as the rise from the reactants to the highest of them, the top and the products, in eV", "methods_and_checks": ["Plane-wave PAW DFT. rev-vdW-DF2 made the structures and vibrations, from starts that learned potentials proposed, and r²SCAN+rVV10, optB88-vdW and RPBE are single points on those structures. optB88-vdW is close kin to rev-vdW-DF2, so their agreement shows little, and RPBE has no dispersion, so it binds large fragments too weakly. A star marks what is adsorbed. Each fragment is alone in its cell on a clean face, where a film that grows is crowded and rough. Energies are electronic, with no zero-point energy unless they say so. Against 15 barriers of small molecules on Ru, Rh, Ir and NiAl, derived from measurements (three are those of functionals that match molecular beams, one of them RPBE), the mean absolute error was 0.41 eV (46% of the mean size) in rev-vdW-DF2, 0.50 (55%) in r²SCAN+rVV10, 0.35 (39%) in optB88-vdW and 0.16 (18%) in RPBE. On average rev-vdW-DF2 put the 7 from the gas 0.56 eV (77%) too low, the 5 splittings on the surface 0.29 eV (31%) too low and the 3 recombinations 0.28 eV (22%) too high. In rev-vdW-DF2, 29 differences between them of over 0.2 eV (0.87 on average) were 58% off, and 86% had the right sign. So rev-vdW-DF2 missed our pass mark (0.2 eV and 25%, with differences under 50% off and 85% right in sign). RPBE met it. Trends between faces are barely tested. No measured case had a halogen, a precursor or a large ligand, or was on Mo or a silicide."], "members": [{"member": "Co(0001)", "note": "Si(CH3)3(OC(CH3)(CHC(CH3)(O)))* is taken as it lands from the gas, with no full bond from its Si to the slab. A form with one may be much lower, and may be the one in which it lands on another face. Si(CH3)2(OC(CH3)(CHC(CH3)(O)))* changes the cell's moment by -1.7 μB in rev-vdW-DF2, but by +0.3 in r²SCAN+rVV10, so their magnetic states may differ.", "rev-vdW-DF2": 1.19, "r²SCAN+rVV10": 1.26, "optB88-vdW": 1.31, "RPBE": 1.61}, {"member": "Cu(111)", "note": "Si(CH3)3(OC(CH3)(CHC(CH3)(O)))* is taken as it lands from the gas, with no full bond from its Si to the slab. A form with one may be much lower, and may be the one in which it lands on another face.", "rev-vdW-DF2": 1.76, "r²SCAN+rVV10": 1.75, "optB88-vdW": 1.84, "RPBE": 2.37}, {"member": "Ir(111)", "note": "Si(CH3)3(OC(CH3)(CHC(CH3)(O)))* is taken as it lands from the gas, with no full bond from its Si to the slab. A form with one may be much lower, and may be the one in which it lands on another face.", "rev-vdW-DF2": 1.18, "r²SCAN+rVV10": 1.14, "optB88-vdW": 1.33, "RPBE": 1.75}, {"member": "Mo(110)", "note": "On the lowest proposed path DFT couldn't converge this step's saddle, so the barrier is only an estimate, which may be too high or too low. Si(CH3)3(OC(CH3)(CHC(CH3)(O)))* is taken as it lands from the gas, with no full bond from its Si to the slab. A form with one may be much lower, and may be the one in which it lands on another face. On PET-MAD the molecule broke as it landed in 17 of 112 tries, so it probably also has a faster way to split than this one.", "rev-vdW-DF2": 0.31, "r²SCAN+rVV10": 0.32, "optB88-vdW": 0.33, "RPBE": 0.43}, {"member": "Ni(111)", "note": "Si(CH3)3(OC(CH3)(CHC(CH3)(O)))* is taken as it lands from the gas, with no full bond from its Si to the slab. A form with one may be much lower, and may be the one in which it lands on another face.", "rev-vdW-DF2": 1.08, "r²SCAN+rVV10": 1.12, "optB88-vdW": 1.18, "RPBE": 1.51}, {"member": "Pt(111)", "note": "Si(CH3)3(OC(CH3)(CHC(CH3)(O)))* is taken as it lands from the gas, with no full bond from its Si to the slab. A form with one may be much lower, and may be the one in which it lands on another face.", "rev-vdW-DF2": 1.12, "r²SCAN+rVV10": 1.02, "optB88-vdW": 1.22, "RPBE": 1.56}, {"member": "Ru(0001)", "note": "Si(CH3)3(OC(CH3)(CHC(CH3)(O)))* is taken as it lands from the gas, with no full bond from its Si to the slab. A form with one may be much lower, and may be the one in which it lands on another face.", "rev-vdW-DF2": 0.9, "r²SCAN+rVV10": 0.92, "optB88-vdW": 1.02, "RPBE": 1.22}], "agreement": {"margin": 0.05, "all methods but RPBE": {"on_each_member's_sign": {"agree": 7, "disagree": 0}, "on_each_pair's_order": {"agree": 18, "disagree": 0, "too_close_to_tell": 3}}, "all methods": {"on_each_member's_sign": {"agree": 7, "disagree": 0}, "on_each_pair's_order": {"agree": 17, "disagree": 1, "too_close_to_tell": 3}}, "r²SCAN+rVV10 against rev-vdW-DF2": {"on_each_member's_sign": {"agree": 7, "disagree": 0}, "on_each_pair's_order": {"agree": 18, "disagree": 0, "too_close_to_tell": 3}, "mean_difference": -0.00143, "mean_absolute_difference_as_percent_of_the_mean_size": 3.8, "mean_absolute_difference_in_changes_between_members_as_percent_of_their_mean_size": 13.9}, "optB88-vdW against rev-vdW-DF2": {"on_each_member's_sign": {"agree": 7, "disagree": 0}, "on_each_pair's_order": {"agree": 19, "disagree": 0, "too_close_to_tell": 2}, "mean_difference": 0.0986, "mean_absolute_difference_as_percent_of_the_mean_size": 9.2, "mean_absolute_difference_in_changes_between_members_as_percent_of_their_mean_size": 9.7}, "RPBE against rev-vdW-DF2": {"on_each_member's_sign": {"agree": 7, "disagree": 0}, "on_each_pair's_order": {"agree": 18, "disagree": 0, "too_close_to_tell": 3}, "mean_difference": 0.416, "mean_absolute_difference_as_percent_of_the_mean_size": 38.6, "mean_absolute_difference_in_changes_between_members_as_percent_of_their_mean_size": 39.6}}}]}